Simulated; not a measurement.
{"property": "segregation of a dopant, solute or vacancy to a planar fault", "host": "Ag", "host_structure": "fcc", "fault": "intrinsic stacking fault on (1 1 1)", "guest": "Sn on a site of Ag", "series": ["Guests on sites of Ag at the intrinsic stacking fault on (1 1 1) in fcc Ag"], "definition": "A segregation energy is that of the cell with the guest at a site, less that with it at the reference, 13.1 Å from the fault's middle. A negative one means that the fault binds the guest.", "method": "r²SCAN in VASP 6.6.1, with plane waves and PAW, in a fixed periodic cell of 132 sites, in which the faults lie 26 Å apart and the guest 10.1 Å from its images. The learned potential PET-MAD, which knows no charge, relaxed 15 starts, with the guest or its neighbours pushed off each site. r²SCAN relaxed every atom, from each ideal site, with no shake to break a start's symmetry. It took the PAW files Ag and Sn_d, and our own optimiser moved the atoms. Any Bader charges are critic2's, on VASP's grid, and any moments are within the PAW spheres. The plane waves had a cutoff of 350 eV, with Gaussian smearing of 0.2 eV, and energies are taken to zero width. It was relaxed on 4×4×1 k-points, and its energy is on 6×6×2. Each final structure was run with and without spin, on the coarser mesh, and the lower state kept. PBEsol and RPBE repeated the main sites as single points on r²SCAN's structures, at 350 and 350 eV. The structures were scaled by 0.987 for PBEsol and 1.026 for RPBE, which brings the pure host to that functional's own volume. There is no spin–orbit coupling, and no vibration or temperature. Neighbours are listed out to 3.54 Å, or to 1.22 times the nearest one's distance if that is more. The clean fault's and the perfect crystal's values are from smaller cells, with their own meshes and cutoffs.", "known_errors": "No segregation energy has been checked directly. The changes that they imply in an intrinsic fault's energy missed their check against four measured alloys of Cu and Ag, with 5 to 10% of solute: all fell, as measured, but the median error was 75% (8 mJ/m²), and the three of Cu fell too far. Wider or longer cells, or denser k-meshes, moved the energies of ten substitutional solutes in nonmagnetic elemental metals by 0.005 eV (5%) on average, and at most by 0.02. Larger cells weren't tried in compounds. A search with three times the starts and no symmetry changed one of 13 cases drawn at random, none of them an interstitial, by over 0.01 eV. That was Ni in TiN, by 0.06, which can leave its site in several directions. A metal's expansion is an estimate, corrected by the finer mesh's stress and a guessed stiffness, and can differ by 0.05 Å from its relaxed structure's. Any checks and tests that are quoted were made in another program, our DFT code, on like cells. On six nonmagnetic solutes in metals, the two programs' segregation energies differed on average by 0.005 eV (6%) in r²SCAN, and 0.006 (9%) in PBEsol and RPBE.", "segregation_energy_on_the_site_nearest_the_fault's_middle_eV": {"r2SCAN": -0.037, "PBEsol": -0.063, "RPBE": -0.022}, "agreement": "The methods agree on the sign. They span 0.041, or 101% of their mean size.", "sites": [{"height_ang": -1.19, "segregation_energy_eV": {"r2SCAN": -0.037, "PBEsol": -0.063, "RPBE": -0.022}, "r2SCAN": {"without_the_guest": {"stacking": "hexagonal", "neighbours_ang": "9 Ag at 2.905, 3 Ag at 2.912"}, "neighbours_ang": "6 Ag at 2.936, 6 Ag at 2.946", "move_off_the_site_ang": 0.0, "bader_charge_e": 0.3, "segregation_on_the_coarser_mesh_eV": -0.042}}, {"height_ang": -3.57, "segregation_energy_eV": {"r2SCAN": -0.011, "PBEsol": -0.027, "RPBE": -0.003}, "r2SCAN": {"without_the_guest": {"stacking": "cubic", "neighbours_ang": "12 Ag at 2.905"}, "neighbours_ang": "6 Ag at 2.935, 6 Ag at 2.946", "move_off_the_site_ang": 0.0, "bader_charge_e": 0.3, "segregation_on_the_coarser_mesh_eV": -0.005}}, {"height_ang": -5.94, "segregation_energy_eV": {"r2SCAN": -0.002}, "r2SCAN": {"without_the_guest": {"stacking": "cubic", "neighbours_ang": "12 Ag at 2.904"}, "neighbours_ang": "6 Ag at 2.935, 6 Ag at 2.945", "move_off_the_site_ang": 0.0, "bader_charge_e": 0.3, "segregation_on_the_coarser_mesh_eV": -0.002}}, {"height_ang": -10.68, "segregation_energy_eV": {"r2SCAN": -0.001}, "r2SCAN": {"without_the_guest": {"stacking": "cubic", "neighbours_ang": "12 Ag at 2.904"}, "neighbours_ang": "6 Ag at 2.935, 6 Ag at 2.945", "move_off_the_site_ang": 0.0, "bader_charge_e": 0.3, "segregation_on_the_coarser_mesh_eV": 0.0}}, {"height_ang": -13.05, "role": "the reference", "stands_at_eV": 0.0, "r2SCAN": {"without_the_guest": {"stacking": "cubic", "neighbours_ang": "12 Ag at 2.904"}, "neighbours_ang": "6 Ag at 2.935, 6 Ag at 2.945", "move_off_the_site_ang": 0.0, "bader_charge_e": 0.3}}], "change_in_the_fault's_energy_for_each_percent_of_those_sites_mJ_per_m2": {"about": "It's an estimate for dilute guests spread at random, with no segregation. One part sums the energies on the 6 atomic planes of Ag nearest the fault, and is uncertain by about 0.7, from the reference alone. The other is from the clean fault's energies in our DFT code under biaxial strains of ±2%, as each per cent changes the lattice by +0.117%, taken as alike along all axes.", "r2SCAN": -1.9, "its_parts": {"from_the_sites": -2.2, "from_the_lattice": 0.3}}, "relaxation_volume_at_the_reference_from_the_cell's_pressure_r2SCAN_ang3": 6.1, "clean_fault_r2SCAN": {"energy_mJ_per_m2": 19.3, "expansion_along_the_normal_ang": 0.02, "volume_for_each_site_ang3": 17.33}, "perfect_crystal_r2SCAN": {"space_group": "Fm-3m (225)", "unstrained_cell_to_which_the_indices_refer": {"a_ang": 4.106, "b_ang": 4.106, "c_ang": 4.106, "alpha": 90.0, "beta": 90.0, "gamma": 90.0}, "bulk_modulus_at_fixed_shape_and_sites_GPa": 103}, "structures_r2SCAN": {"about": "The atoms are those nearest the guest, in Å from it, with z along the fault's normal.", "cell_ang": [[8.711, -5.029, 0.0], [0.0, 10.058, 0.0], [0.0, 0.0, 26.105]], "at_a_height_of_-1.19_ang": ["Sn 0.000 0.000 0.000", "Ag 1.470 2.541 -0.003", "Ag 2.936 0.003 -0.003", "Ag -1.466 -2.544 -0.003", "Ag 1.466 -2.544 -0.003", "Ag -2.936 0.003 -0.003", "Ag -1.470 2.541 -0.003", "Ag 1.469 0.848 2.409", "Ag 0.000 -1.696 2.409", "Ag -1.469 0.848 2.409", "Ag 1.467 0.847 -2.411", "Ag 0.000 -1.694 -2.411", "Ag -1.467 0.847 -2.411", "Ag -2.910 -1.680 2.392", "Ag 2.910 -1.680 2.392", "Ag 0.000 3.361 2.392", "Ag -2.911 -1.680 -2.394", "Ag 2.911 -1.680 -2.394", "Ag 0.000 3.361 -2.394", "Ag 0.000 0.000 4.767", "Ag -4.353 -2.513 -0.003", "Ag 0.000 5.027 -0.003", "Ag 4.353 -2.513 -0.003", "Ag 1.452 -4.197 2.388", "Ag -2.908 3.356 2.388", "Ag 1.453 -4.196 -2.391", "Ag -2.907 3.356 -2.391", "Ag -1.452 -0.838 -4.767", "Ag 0.000 1.677 -4.767", "Ag 1.452 -0.838 -4.767"], "at_the_reference": ["Sn 0.000 0.000 0.000", "Ag 1.467 2.542 0.000", "Ag 2.935 0.000 0.000", "Ag -1.467 -2.542 0.000", "Ag 1.467 -2.542 0.000", "Ag -2.935 0.000 0.000", "Ag -1.467 2.542 0.000", "Ag 1.468 0.848 -2.408", "Ag -1.468 -0.848 2.408", "Ag 1.468 -0.848 2.408", "Ag 0.000 -1.695 -2.408", "Ag 0.000 1.695 2.408", "Ag -1.468 0.848 -2.408", "Ag 2.911 1.681 2.390", "Ag -2.911 -1.681 -2.390", "Ag 0.000 -3.362 2.390", "Ag 2.911 -1.681 -2.390", "Ag -2.911 1.681 2.390", "Ag 0.000 3.362 -2.390", "Ag 0.000 5.029 0.000", "Ag -4.355 2.515 0.000", "Ag 2.907 -3.356 2.382", "Ag 1.453 -4.195 -2.382", "Ag -1.453 4.195 2.382", "Ag -2.907 3.356 -2.382", "Ag 1.452 0.838 4.762", "Ag -1.452 -0.838 -4.762", "Ag 0.000 -1.677 4.762", "Ag 1.452 -0.838 -4.762", "Ag -1.452 0.838 4.762"]}, "run_times": ["r²SCAN relaxation of the perfect crystal, in VASP (1 atoms): 360 s on 16 vCPUs (AMD EPYC).", "r²SCAN relaxation of a fault, with single points of it and of the perfect crystal, in VASP (11 atoms): 1,872 s on 32 vCPUs (AMD EPYC).", "a search of a guest's sites and forms on the learned potential PET-MAD (132 atoms): 64 s on 16 vCPUs (AMD EPYC).", "r²SCAN runs of the wide cell without a guest, in VASP, 2 runs (132 atoms): 6,112 to 11,358 s each on 32 vCPUs (AMD EPYC, Intel Xeon).", "r²SCAN relaxation and single point of a guest at one site, in VASP, 5 runs (132 atoms): 4,627 to 5,908 s each on 32 vCPUs (AMD EPYC, Intel Xeon).", "PBEsol search for the perfect crystal's volume, in VASP (1 atoms): 79 s on 16 vCPUs (AMD EPYC).", "PBEsol single points on r²SCAN's structures, in VASP, 3 runs (132 atoms): 3,072 to 6,959 s each on 32 vCPUs (AMD EPYC).", "RPBE search for the perfect crystal's volume, in VASP (1 atoms): 108 s on 16 vCPUs (AMD EPYC).", "RPBE single points on r²SCAN's structures, in VASP, 3 runs (132 atoms): 2,885 to 3,389 s each on 32 vCPUs (AMD EPYC)."]}